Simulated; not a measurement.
{"material": "amorphous SiO₂/largely crystalline HfO₂ with an oxide layer of 50% Nb and 50% Zr", "family": "dipole layers between amorphous silica and largely crystalline hafnia", "design": {"dopant": "Nb", "codopant": "Zr", "share": 50}, "added_cations_1e14_per_cm2": {"Nb": 3.63, "Zr": 3.63}, "method": "Learned potentials made this structure. NEP89 quenched the two films, and PET-MAD relaxed them, and then, with every mass set to 25 u, melted the middle of the stack at 5000 K, held it at 3200 K for 4.5 ps, cooled it to 1400 K in 9 ps and then to 100 K, and relaxed it. r²SCAN at 500 eV (PAW, Γ point, dipole correction) then relaxed it for up to 12 steps, towards 0.12 eV/Å. Atoms tagged 0 stayed where the potentials put them, and those tagged 2 moved as one body. The undoped stacks' and crystalline oxides' values were calculated beforehand in the DFT code, with the same PAW files. A threshold shift is the vacuum step of a blank, which is the same stack with a layer of HfO₂, less this stack's.", "check_against_measurements": "This method missed its check: for six elements, differences between mean shifts were 0.32 V off, where 0.25 was allowed and predicting no change gives 0.44. That supports a large change's direction, and not its size. The other quantities are unchecked. No measured shift was compared for Nb. No measured shift was compared for Zr.", "limits": "There is no silicon channel, gate metal or fixed charge, and the layer was put at the interface by hand. The potentials have no explicit long-range electrostatics. PET-MAD's energies favour large dipoles more than r²SCAN's do, so it probably exaggerates differences between layers. The slab's free faces can set its gap. The melt's height is fixed by an assumed volume for each oxide, which the added thickness mostly repeats.", "note": "This is one small glass. Its step scatters from glass to glass by 0.6 to 1.2 V, depending on the layer, so only the mean of many is a prediction. A state's shares are as the DFT code divides it among the atoms, and another division would give other shares.", "zero_of_the_shifts": "The blank only adds HfO₂ to HfO₂, which should shift nothing, yet its vacuum step lies 0.26 ± 0.05 V from that of the stack with no layer, for an unknown cause. So the zero of these shifts is unsure by about that much, and those from the blank were mostly more negative than the measured ones. This layer's mean shift is negative from the blank and positive from the stack with no layer, so the calculation doesn't show which way it moves a threshold.", "threshold_shift_of_all_cells_V": {"mean": -0.132, "standard_error": 0.067, "cells": 126, "mean_from_the_stack_with_no_layer": 0.133}, "r2SCAN": {"vacuum_step_hafnia_less_silica_eV": -0.623, "slab_gap_eV": 3.652, "highest_filled_state_shares": {"O": 0.94, "Si": 0.01, "Hf": 0.03, "Nb": 0.0, "Zr": 0.01}, "lowest_empty_state_shares": {"O": 0.32, "Si": 0.01, "Hf": 0.03, "Nb": 0.58, "Zr": 0.05}, "threshold_shift_V": -0.902, "largest_force_left_eV_per_angstrom": 0.111, "dopants": {"Nb": {"effective_coordination_number": 4.62, "oxygen_bond_angstrom": 1.906, "share_of_its_oxygens_on_Si": 0.53, "share_of_its_oxygens_on_Hf": 0.18}, "Zr": {"effective_coordination_number": 5.42, "oxygen_bond_angstrom": 2.09, "share_of_its_oxygens_on_Si": 0.45, "share_of_its_oxygens_on_Hf": 0.5}}, "Si_O_Si_bridges": 38, "oxygens_on_one_Si": 20, "O_O_bonds": 0}, "structure_from_the_learned_potentials": {"cell_angstrom": [10.5, 10.5, 30.0], "elements": "O Si Si O O O Si O O O O Si O Si Si O Si Si O O O Si Si O O O O O O O O O Si O O O Si Si O O O Si O O O O Si O Si O Si O O O O Si O O Si Si O O Si Si O O Si O Si O O O Hf O O Hf O O Hf O O O Hf Hf Hf O O Hf O O Hf O O Hf O O O Hf O O O O O O Hf Hf O O O O O O O O O O O Hf Hf O O O O O O Hf Hf O O Hf O O Hf Hf Hf O O O O Hf O Hf Hf Hf Nb Nb Zr O Zr O Zr O O O Zr O O O O O O Nb O O O O O Nb O O", "tags": "11011110011110101111101110110111100101000000001100000110011111001001000012212211222112212211122211111112211121121222122111212212221122222111122111111111111111111111111111", "positions_angstrom": [[1.415, 2.373, 9.621], [2.117, 8.514, 9.789], [0.545, 3.571, 9.081], [0.546, 0.681, 12.778], [10.43, 4.47, 10.247], [7.636, 2.833, 12.51], [4.156, 2.209, 11.618], [4.433, 6.752, 5.494], [5.133, 9.379, 5.99], [5.006, 7.464, 11.292], [4.811, 5.418, 9.724], [9.726, 5.71, 11.017], [4.574, 6.977, 15.25], [8.955, 9.348, 7.13], [4.24, 0.224, 13.734], [5.259, 4.156, 5.55], [1.545, 7.18, 12.629], [5.44, 6.452, 16.521], [0.204, 0.286, 15.365], [5.114, 1.856, 10.337], [8.607, 5.203, 12.041], [8.358, 6.497, 8.384], [1.216, 0.871, 14.253], [3.82, 3.762, 11.61], [2.836, 1.283, 11.441], [4.256, 7.725, 7.931], [9.002, 6.611, 9.86], [5.939, 4.903, 16.39], [6.817, 6.023, 8.308], [5.164, 10.464, 15.007], [0.249, 6.487, 11.944], [2.694, 0.254, 14.271], [5.927, 0.677, 9.614], [9.848, 2.943, 8.107], [9.446, 10.3, 8.344], [4.717, 1.636, 13.028], [4.066, 5.213, 5.928], [8.95, 1.051, 9.202], [5.896, 3.523, 7.96], [5.955, 1.586, 6.035], [10.474, 4.151, 5.817], [6.244, 3.152, 6.414], [1.408, 8.662, 8.167], [2.59, 8.597, 5.927], [10.284, 9.016, 6.205], [8.441, 7.936, 7.704], [7.297, 4.288, 11.901], [7.406, 1.316, 9.222], [6.064, 0.06, 6.648], [7.864, 3.404, 6.228], [1.165, 8.214, 6.634], [2.559, 4.74, 5.48], [1.379, 4.453, 7.983], [6.007, 9.881, 10.57], [9.676, 1.465, 10.506], [1.242, 4.994, 6.432], [0.971, 6.608, 6.463], [2.599, 6.804, 9.589], [7.934, 2.322, 14.032], [4.694, 9.027, 11.124], [4.339, 9.576, 12.603], [6.99, 4.181, 10.276], [9.262, 3.897, 6.892], [3.867, 6.323, 8.721], [3.573, 9.29, 9.96], [5.434, 0.229, 8.148], [4.122, 8.143, 6.333], [1.08, 9.909, 10.108], [6.134, 4.733, 9.021], [9.126, 5.378, 7.534], [7.634, 10.082, 6.491], [3.843, 5.244, 7.527], [3.786, 3.931, 17.596], [5.474, 7.682, 22.703], [5.472, 10.405, 22.51], [8.876, 0.016, 20.336], [8.973, 7.681, 22.702], [7.225, 5.195, 24.464], [7.438, 7.739, 18.968], [8.178, 4.274, 18.438], [8.976, 10.404, 22.51], [0.222, 2.754, 24.514], [8.973, 3.902, 24.091], [8.954, 5.118, 20.25], [7.758, 4.04, 16.377], [3.722, 5.196, 24.465], [8.971, 2.431, 22.702], [3.382, 7.485, 18.99], [3.722, 8.004, 24.516], [7.223, 2.754, 24.52], [5.407, 0.02, 20.332], [9.142, 6.588, 18.772], [7.248, 3.987, 20.744], [8.974, 9.151, 24.093], [0.224, 8.003, 24.516], [0.224, 10.446, 24.467], [1.943, 8.218, 11.488], [1.708, 5.012, 20.394], [0.087, 3.324, 17.064], [5.77, 0.986, 18.643], [5.467, 7.057, 19.408], [9.292, 9.067, 19.054], [1.665, 0.876, 18.635], [0.222, 5.196, 24.465], [1.974, 3.901, 24.091], [2.114, 10.418, 20.277], [3.725, 1.097, 20.906], [2.517, 4.648, 15.934], [7.223, 10.444, 24.467], [4.084, 6.102, 17.506], [7.626, 10.236, 16.421], [8.975, 5.155, 22.507], [2.466, 8.117, 17.196], [1.974, 10.404, 22.51], [5.474, 5.156, 22.508], [5.474, 2.43, 22.704], [7.05, 9.29, 20.181], [5.474, 3.902, 24.091], [7.223, 6.566, 22.991], [3.605, 6.018, 20.743], [8.372, 0.765, 13.972], [1.529, 8.604, 19.661], [1.974, 2.43, 22.702], [0.05, 3.752, 20.238], [3.723, 2.754, 24.517], [3.723, 1.315, 22.993], [5.637, 5.33, 20.419], [7.224, 8.003, 24.518], [1.972, 5.155, 22.508], [1.974, 9.151, 24.092], [0.264, 0.817, 20.847], [5.251, 3.883, 19.065], [0.222, 6.566, 22.99], [5.474, 9.152, 24.093], [0.222, 1.315, 22.992], [1.973, 7.682, 22.7], [3.723, 10.445, 24.468], [7.407, 6.498, 20.766], [9.011, 1.6, 19.102], [0.418, 2.355, 18.804], [9.853, 8.455, 16.463], [7.222, 1.316, 22.993], [3.723, 6.566, 22.99], [7.107, 2.601, 19.23], [1.076, 0.962, 10.976], [0.77, 3.968, 15.436], [4.39, 5.671, 11.957], [0.61, 6.357, 16.524], [5.873, 1.154, 16.444], [6.535, 7.454, 17.157], [2.58, 6.846, 15.678], [0.167, 5.282, 14.299], [1.351, 2.493, 14.469], [9.016, 3.251, 14.864], [0.288, 7.738, 18.228], [3.946, 9.279, 19.776], [8.841, 8.348, 14.178], [6.091, 5.013, 12.676], [2.781, 6.173, 13.033], [6.639, 2.561, 14.986], [7.35, 2.312, 17.262], [8.95, 9.923, 15.245], [7.174, 1.222, 20.875], [8.468, 5.888, 15.735], [1.734, 6.235, 18.866], [1.218, 7.703, 14.171], [2.318, 3.586, 18.94], [9.809, 6.935, 15.138], [0.16, 6.221, 20.934], [4.258, 2.309, 16.713]]}, "structure_after_r2SCAN": {"cell_angstrom": [10.5, 10.5, 30.0], "elements": "O Si Si O O O Si O O O O Si O Si Si O Si Si O O O Si Si O O O O O O O O O Si O O O Si Si O O O Si O O O O Si O Si O Si O O O O Si O O Si Si O O Si Si O O Si O Si O O O Hf O O Hf O O Hf O O O Hf Hf Hf O O Hf O O Hf O O Hf O O O Hf O O O O O O Hf Hf O O O O O O O O O O O Hf Hf O O O O O O Hf Hf O O Hf O O Hf Hf Hf O O O O Hf O Hf Hf Hf Nb Nb Zr O Zr O Zr O O O Zr O O O O O O Nb O O O O O Nb O O", "tags": "11011110011110101111101110110111100101000000001100000110011111001001000012212211222112212211122211111112211121121222122111212212221122222111122111111111111111111111111111", "positions_angstrom": [[1.431, 2.392, 9.619], [2.134, 8.533, 9.755], [0.545, 3.571, 9.081], [0.54, 0.602, 12.74], [10.409, 4.463, 10.237], [7.656, 2.807, 12.4], [4.159, 2.218, 11.597], [4.433, 6.752, 5.494], [5.133, 9.379, 5.99], [5.024, 7.459, 11.235], [4.806, 5.407, 9.722], [9.719, 5.714, 10.994], [4.545, 6.892, 15.044], [8.955, 9.348, 7.13], [4.218, 0.199, 13.676], [5.259, 4.156, 5.55], [1.543, 7.207, 12.556], [5.404, 6.401, 16.334], [0.182, 0.268, 15.328], [5.126, 1.874, 10.319], [8.619, 5.209, 12.037], [8.358, 6.497, 8.384], [1.198, 0.835, 14.213], [3.836, 3.777, 11.617], [2.833, 1.306, 11.412], [4.256, 7.725, 7.931], [8.989, 6.617, 9.855], [5.903, 4.855, 16.22], [6.817, 6.023, 8.308], [5.162, 10.392, 14.922], [0.256, 6.528, 11.858], [2.683, 0.236, 14.233], [5.944, 0.693, 9.605], [9.848, 2.943, 8.107], [9.446, 10.3, 8.344], [4.71, 1.614, 12.994], [4.066, 5.213, 5.928], [8.964, 1.075, 9.179], [5.896, 3.523, 7.96], [5.955, 1.586, 6.035], [10.474, 4.151, 5.817], [6.244, 3.152, 6.414], [1.408, 8.662, 8.167], [2.59, 8.597, 5.927], [10.284, 9.016, 6.205], [8.441, 7.936, 7.704], [7.318, 4.284, 11.868], [7.419, 1.329, 9.194], [6.064, 0.06, 6.648], [7.864, 3.404, 6.228], [1.165, 8.214, 6.634], [2.559, 4.74, 5.48], [1.379, 4.453, 7.983], [6.026, 9.895, 10.557], [9.689, 1.48, 10.484], [1.242, 4.994, 6.432], [0.971, 6.608, 6.463], [2.592, 6.807, 9.569], [7.947, 2.283, 13.916], [4.711, 9.025, 11.074], [4.304, 9.561, 12.537], [7.02, 4.193, 10.248], [9.262, 3.897, 6.892], [3.867, 6.323, 8.721], [3.599, 9.292, 9.906], [5.434, 0.229, 8.148], [4.122, 8.143, 6.333], [1.107, 9.932, 10.053], [6.134, 4.733, 9.021], [9.126, 5.378, 7.534], [7.634, 10.082, 6.491], [3.843, 5.244, 7.527], [3.721, 3.898, 17.43], [5.398, 7.644, 22.52], [5.397, 10.368, 22.326], [8.811, -0.011, 20.153], [8.898, 7.644, 22.518], [7.15, 5.158, 24.281], [7.383, 7.706, 18.788], [8.088, 4.271, 18.292], [8.9, 10.367, 22.326], [0.147, 2.717, 24.331], [8.898, 3.865, 23.908], [8.891, 5.09, 20.083], [7.733, 4.017, 16.238], [3.647, 5.158, 24.281], [8.896, 2.393, 22.518], [3.336, 7.458, 18.816], [3.647, 7.966, 24.333], [7.148, 2.716, 24.336], [5.334, -0.005, 20.154], [9.088, 6.554, 18.602], [7.178, 3.958, 20.595], [8.899, 9.114, 23.91], [0.149, 7.966, 24.332], [0.149, 10.409, 24.283], [1.958, 8.257, 11.441], [1.648, 4.979, 20.212], [-0.016, 3.341, 16.943], [5.69, 0.987, 18.483], [5.411, 7.021, 19.217], [9.259, 9.023, 18.913], [1.601, 0.843, 18.452], [0.147, 5.159, 24.281], [1.899, 3.864, 23.907], [2.053, 10.389, 20.091], [3.653, 1.074, 20.722], [2.445, 4.603, 15.804], [7.148, 10.407, 24.283], [4.042, 6.065, 17.316], [7.614, 10.206, 16.316], [8.9, 5.118, 22.323], [2.46, 8.085, 17.025], [1.899, 10.367, 22.326], [5.399, 5.118, 22.325], [5.399, 2.393, 22.52], [6.977, 9.279, 19.954], [5.399, 3.865, 23.908], [7.148, 6.529, 22.807], [3.546, 5.984, 20.559], [8.395, 0.736, 13.861], [1.5, 8.562, 19.495], [1.899, 2.392, 22.518], [-0.018, 3.73, 20.064], [3.648, 2.717, 24.334], [3.648, 1.278, 22.809], [5.572, 5.301, 20.239], [7.149, 7.966, 24.335], [1.897, 5.118, 22.324], [1.898, 9.114, 23.908], [0.201, 0.801, 20.658], [5.189, 3.86, 18.891], [0.147, 6.528, 22.807], [5.399, 9.114, 23.91], [0.147, 1.278, 22.808], [1.898, 7.644, 22.516], [3.648, 10.408, 24.284], [7.343, 6.478, 20.579], [8.941, 1.563, 18.925], [0.348, 2.319, 18.648], [9.823, 8.423, 16.318], [7.147, 1.278, 22.809], [3.648, 6.529, 22.807], [7.031, 2.581, 19.081], [1.075, 0.957, 10.957], [0.688, 3.949, 15.306], [4.419, 5.682, 11.961], [0.569, 6.324, 16.368], [5.838, 1.144, 16.32], [6.494, 7.41, 16.966], [2.549, 6.802, 15.534], [0.159, 5.273, 14.142], [1.315, 2.466, 14.377], [9.023, 3.233, 14.732], [0.237, 7.691, 18.092], [3.891, 9.262, 19.577], [8.816, 8.324, 14.046], [6.12, 5.003, 12.657], [2.765, 6.193, 12.966], [6.64, 2.529, 14.843], [7.317, 2.291, 17.123], [8.93, 9.89, 15.141], [7.102, 1.191, 20.7], [8.432, 5.858, 15.575], [1.693, 6.192, 18.681], [1.186, 7.729, 14.078], [2.255, 3.543, 18.772], [9.77, 6.914, 14.985], [0.1, 6.198, 20.743], [4.224, 2.306, 16.525]]}, "run_times": ["melt and quench of 2 cells with the learned potential PET-MAD, 64 runs (170 atoms): 2,002 to 7,638 s each on 4 vCPUs (AMD EPYC, Intel Xeon).", "r²SCAN relaxation, 128 runs (170 atoms): 120 to 1,322 s each on 16 vCPUs (AMD EPYC, Intel Xeon).", "HSE06 single point, 4 runs (170 atoms): 693 to 792 s each on 16 vCPUs (AMD EPYC)."]}